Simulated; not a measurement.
{"formula": "Ge4Te3Se", "space_group": "R3m", "property": "effective masses", "method": {"name": "r²SCAN+rVV10 without spin–orbit coupling or phonons, as the bare bands' conductivity masses, averaged over each edge's carriers at 300 K", "program": "The DFT code and BoltzTraP2 26.3.1", "known_error": "In our tests against HSE06 with spin–orbit coupling, r²SCAN's mean masses were 8% off for the electrons of 12 semiconductors and 13% off for the holes of nine, which were mostly too light."}, "notes": ["A carrier's mass is the harmonic mean over directions.", "The distance to the next band is the least at one k-point, among the states within 0.1 eV of the edge.", "Spin–orbit coupling on its heavy atoms can change the masses markedly.", "Coordinates of k are in the reciprocal axes of the conventional cell.", "The remaining notes are on the crystal's structure and ground state.", "The ground state's two gaps alone don't show whether spin–orbit coupling has inverted the bands."], "caution": "The crystal's structure or ground state is in some doubt; see the notes after the results.", "values": {"electron_mass_mₑ": 0.34, "electron_masses_by_direction_mₑ": {"in the ab plane": 0.52, "along c": 0.2}, "electron_density_of_states_mass_mₑ": 0.84, "effective_density_of_conduction_states_at_300_K_per_cm3": 1.9e+19, "conduction_bottom_at": "near k = (0, 0.9, 0.51)", "distance_to_the_next_conduction_band_eV": 0.24, "hole_mass_mₑ": 0.2, "hole_masses_by_direction_mₑ": {"in the ab plane": 0.19, "along c": 0.22}, "hole_density_of_states_mass_mₑ": 0.77, "effective_density_of_valence_states_at_300_K_per_cm3": 1.7e+19, "valence_top_at": "zone-boundary point k = (0, 0, 1.5)", "distance_to_the_next_valence_band_eV": 0.18}, "structure": {"cell": {"a": 8.236, "c": 10.785}, "sites": [["Ge", "3a", 0, 0, 0], ["Ge", "9b", 0.1575, 0.8425, 0.3335], ["Te", "9b", 0.1664, 0.8336, 0.802], ["Se", "3a", 0, 0, 0.4559]], "relaxed_in": "r²SCAN+rVV10", "starting_structure": "an ordered model of a disordered alloy, made by putting other elements into a structure from the Materials Project or the Crystallography Open Database and relaxing it with the learned potential PET-OMat"}, "ground_state": {"method": "r²SCAN+rVV10", "program": "dft", "energy_above_hull_meV_per_atom": 47, "magnetic_order": "none"}, "notes_on_the_results": {"notes": ["The conduction band comes within 0.02 eV of its bottom at the zone-boundary point k = (0, 0, 1.5) too.", "The remaining notes are on the crystal's structure and ground state.", "In r²SCAN+rVV10, a gap as narrow as this crystal's is often half the real one, or less."]}, "run_times": {"this_property": ["r²SCAN+rVV10 single point with band energies, 2 runs (8 atoms, 108 k-points): 9 s (bands at 1 k-point) and 14 s (bands at 35 k-points) on 4 vCPUs (AMD EPYC).", "r²SCAN+rVV10 single point with band energies, 5 runs (8 atoms, 108 k-points): from 11 s (bands at 154 k-points) to 18 s (bands at 320 k-points) on 16 vCPUs (AMD EPYC), summing to 72 s.", "BoltzTraP2, band interpolation and Boltzmann transport (8 atoms, 9 bands, 680 irreducible k-points): 26 s on 4 vCPUs (AMD EPYC).", "Together these used 22 vCPU-minutes."]}}